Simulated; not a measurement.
{"formula": "Sr3RuN3", "space_group": "Cmcm", "property": "orbital make-up of the electronic states", "method": {"name": "r²SCAN, with Löwdin's projections of the states", "program": "our DFT code", "known_error": "In our tests on 61 crystals, our DFT code and VASP agreed within 0.05 eV on a centre and 1 point on a share nine times in ten, but another choice of orbitals often changes a share by 10 to 60% of itself, and typically moves a centre by 0.1 eV, or by 0.3 for an early metal's d and 0.7 for a metal's p."}, "notes": ["Our DFT code projects the states on free atoms' orbitals, made orthogonal by Löwdin's method, and our own script averages over energy, so counts and shares are approximate.", "A shell's centre is the mean energy of the middle 80% of its filled states, over all its element's atoms, and its marks are the means around their 10% and 90% points. Its count includes its share of the bonds, so a formally empty shell has one too.", "What a shell has below the lowest energy that is counted, as in the 2s bands of N, O and F, is left out, so its count can be short.", "Energies are from the valence-band top, and states are counted down to −12 eV. A shell may have gaps between its marks, so its centre is a mean and needn't be a level. Weight in a distant band can pull a mark far out, and the centre too.", "The shares of the highest filled and the lowest empty state are means over any states that are degenerate with them. Those within 0.3 eV can differ, since a flatter band nearby can outweigh that state.", "The rest of the states lies in shells that aren't named, such as most elements' outer s, or in no orbital, as between the atoms. Most metals' empty p shells aren't projected on, so their neighbours' counts and shares take in part of that weight.", "The empty d shell of Sr is projected on for the shares, and not for the counts.", "The d shell of Sr is wide enough to take in part of the neighbours' states, so its weight in the filled states can be too high.", "The remaining notes are on the crystal's structure and ground state.", "r²SCAN can choose the wrong magnetic order, or give one to a crystal that really has none."], "caution": "The crystal's structure or ground state is in some doubt; see the notes after the results.", "structure": {"cell": {"a": 8.849, "b": 10.809, "c": 5.374}, "sites": [["Sr", "4c", 0, 0.1075, 0.25], ["Sr", "8g", 0.2093, 0.382, 0.25], ["Ru", "4c", 0, 0.6953, 0.25], ["N", "4c", 0, 0.8755, 0.25], ["N", "8g", 0.1939, 0.628, 0.25]], "relaxed_in": "r²SCAN", "starting_structure": "a calculated one from the Alexandria database"}, "values": {"filled_shells": {"Ru 4d": {"electrons_per_atom": 6.5, "centre_eV": -3.72, "lower_mark_eV": -5.6, "upper_mark_eV": -0.6}, "N 2p": {"electrons_per_atom": 4.4, "centre_eV": -3.63, "lower_mark_eV": -5.4, "upper_mark_eV": -1.7}}, "shares_within_0.3_eV_of_the_valence_band_top_percent": {"N 2p": 44, "Ru 4d": 42, "Sr 4d": 11, "the rest": 3}, "shares_within_0.3_eV_of_the_conduction_band_bottom_percent": {"Sr 4d": 43, "Ru 4d": 29, "N 2p": 21, "the rest": 7}, "shares_of_the_highest_filled_state_percent": {"N 2p": 51, "Ru 4d": 42, "Sr 4d": 4, "the rest": 2}, "shares_of_the_lowest_empty_state_percent": {"Sr 4d": 62, "N 2p": 18, "Ru 4d": 16, "the rest": 5}}, "ground_state": {"method": "r²SCAN", "program": "our DFT code", "energy_above_hull_meV_per_atom": 0, "magnetic_order": "antiferromagnetic"}, "notes_on_the_results": {"notes": ["The remaining notes are on the crystal's structure and ground state.", "Calculated moments can open a gap as narrow as this crystal's in one that is really a metal, as r²SCAN's do in TaSe₂, though a real gap may also be wider.", "The ground state leaves out spin–orbit coupling, which is strong on Ru, and can change or remove the moments, and with them the order and any gap."]}, "run_times": {"this_property": ["Our DFT code, r²SCAN single point with density of states, 2 runs (14 atoms, 150 k-points, 704-point k-mesh for the density of states, spin-polarised): 83 to 92 s each on 16 vCPUs (AMD EPYC).", "Of these, the runs added for the analysis of the shells (methods run: r²SCAN) used 22 vCPU-minutes.", "Of these, the runs added for the analysis of the band edges (methods run: r²SCAN) used 25 vCPU-minutes.", "A calculation may also rest on runs that weren't added for it."]}}